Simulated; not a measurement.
{"formula": "Tl2HgNp3O12", "space_group": "C2/m", "property": "Mössbauer parameters", "of": {"nucleus": "237Np"}, "method": {"name": "r²SCAN", "program": "dft", "known_error": "In our tests its isomer shifts missed 6 measured ones by 6 mm/s on average, of a range of 92."}, "notes": ["The parameters are for atoms at rest. They are calculated with harder PAW data than usual. Velocities are for the γ ray of 59.54 keV. The coupling is eQVzz, for the ground level's tabulated quadrupole moment Q of +3886 mb (Stone, IAEA, INDC(NDS)-0833, 2021). A site's number counts its element's sites in the structure's order.", "The isomer shift is against NpAl₂, from the density at the nucleus by a straight line that is fitted to the measured shifts of 6 sites. So few sites, of which only one is in a metal, make the known error itself unsure. The one of Np(VI) was missed by 16 mm/s when it was left out of the fit. We haven't compared this nucleus's calculated couplings with measured ones.", "Spin–orbit coupling is left out, which can move the gradients at and beside Tl, Hg and Np. In our tests it moved some heavy elements' by next to nothing, and Bi's in Bi₂Se₃ by over half.", "The gradients are those of the magnetic state, whose order, uneven filling of the orbitals or slight distortion can give a site a gradient or an asymmetry that the structure's symmetry forbids.", "The remaining notes are on the crystal's structure and ground state.", "A partly filled 5f shell has several states in r²SCAN, and a calculation can end in one that is up to 0.1 eV per atom above the lowest, with another gap and another ranking of the magnetic orders. An order of the 5f electrons can distort a crystal far more here than it really does: in our tests it strained a cubic one by 3.5%.", "The ground state's moments on neptunium are the spins alone, without the orbital moments that spin–orbit coupling brings. The real moments on neptunium, and their order, may be quite different, or they may vanish.", "r²SCAN puts the filled 5f levels of neptunium too high and the empty ones too low, so the real gap may be much wider than r²SCAN's, as it was by 1.5 to 2 eV in our tests of three dioxides.", "With spin–orbit coupling a gap in r²SCAN is usually too narrow, so it needn't be nearer the real one than the gap without.", "r²SCAN can choose the wrong magnetic order, or give one to a crystal that really has none."], "caution": "The crystal's structure or ground state is in some doubt; see the notes after the results.", "values": {"sites": {"Np1": {"isomer_shift_mm_per_s": -61, "quadrupole_coupling_mm_per_s": null}, "Np2": {"isomer_shift_mm_per_s": -78, "quadrupole_coupling_mm_per_s": null}}, "mean_isomer_shift_mm_per_s": -72}, "structure": {"cell": {"a": 12.868, "b": 7.944, "c": 7.246, "beta": 119.32}, "sites": [["Tl", "4i", 0.3269, 0, 0.5344], ["Hg", "2a", 0, 0, 0], ["Np", "2c", 0, 0, 0.5], ["Np", "4e", 0.25, 0.25, 0], ["O", "4i", 0.083, 0, 0.3185], ["O", "4i", 0.2527, 0, 0.1102], ["O", "8j", 0.1179, 0.1842, 0.6842], ["O", "8j", 0.1378, 0.3025, 0.069]], "relaxed_in": "r²SCAN", "starting_structure": "a calculated one from the Alexandria database"}, "ground_state": {"method": "r²SCAN", "program": "dft", "energy_above_hull_meV_per_atom": 54, "magnetic_order": "ferromagnetic", "kind_of_order_is_decided_in_this_method": false}, "notes_on_the_results": {"notes": ["At Np1 the calculation gives a quadrupole coupling eQVzz of +36.43 mm/s, from Vzz = +18.6 at 51° to its shortest bond (to O) and η = 0.05, with Vzz in 10²¹ V/m².", "At Np2 the calculation gives a quadrupole coupling eQVzz of +243.83 mm/s, from Vzz = +125 towards a neighbouring O and η = 0.09, with Vzz in 10²¹ V/m².", "No quadrupole coupling is given as a value, since the f shell may be partly filled, and this calculation can't be relied on for which of its orbitals are filled.", "No hyperfine field is given, since at Np it usually comes mostly from the 5f electrons' orbital moment, which needs spin–orbit coupling.", "The remaining notes are on the crystal's structure and ground state.", "The crystal's relaxation began in space group R-3m with 18 atoms in the primitive cell, and didn't keep that symmetry.", "The magnetic order is undecided, since the lowest states are too close to rank with confidence."]}, "run_times": {"this_property": ["r²SCAN single point with electric field gradients (18 atoms, 196 k-points, spin-polarised, 800 eV cutoff): 2.9 min on 16 vCPUs (Intel Xeon)."]}}